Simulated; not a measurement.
{"formula": "Ba2NbF8", "space_group": "Cm", "property": "surface energy and band edges", "of": {"face": "(1 3 -1)", "terminations": ["F, with F at 0.28 Å and F at 0.41 Å beneath it as cut", "F, with F at 0.27 Å and 2 F at 0.76 Å beneath it as cut"]}, "method": {"name": "r²SCAN on a slab, with HSE06 for the band edges that are marked so", "program": "dft"}, "notes": ["The cut breaks 13.4 Ba–F (2.61 to 2.79 Å) and 1.9 Nb–F (2.22 Å) bonds per nm², for the two new faces together.", "The slab's two sides differ, so its energy and stress are their means, and any pair of numbers is in the order of the terminations.", "The slab is bare and stoichiometric. A learned potential (PET-OMat) chose its cut and starting positions, from which r²SCAN relaxed it, with its middle held.", "The remaining notes are on the crystal's structure and ground state.", "r²SCAN can choose the wrong magnetic order, or give one to a crystal that really has none."], "caution": "Some of these results are doubtful; see the notes after them.", "values": {"mean_surface_energy_J_per_m2": null, "ionisation_energy_eV": null, "electron_affinity_eV": null}, "structure": {"cell": {"a": 6.383, "b": 15.498, "c": 4.175, "beta": 124.74}, "sites": [["Ba", "4b", 0, 0.165, 0], ["Nb", "2a", 0.4882, 0, 0.0514], ["F", "2a", 0.1749, 0, 0.0623], ["F", "2a", 0.6073, 0, 0.6645], ["F", "4b", 0.2689, 0.4139, 0.3122], ["F", "4b", 0.2888, 0.1034, 0.7391], ["F", "4b", 0.5002, 0.2312, 0.4941]], "relaxed_in": "r²SCAN", "starting_structure": "a calculated one from the Alexandria database", "slab": {"atoms": 66, "thickness_A": 19.4, "surface_cell": {"a": 5.27, "b": 10.14, "gamma": 78.6}}}, "ground_state": {"method": "r²SCAN", "program": "dft", "energy_above_hull_meV_per_atom": 55, "magnetic_order": "antiferromagnetic"}, "notes_on_the_results": {"notes": ["Those differ slightly, which adds to the error of any difference between the runs, and can by itself fail a check.", "The slab, or the cell that it's set against, may not have kept the crystal's state of spins and orbitals, since the slab has under a quarter of that cell's gap. So its figures are unreliable, and none is given as a value.", "The remaining notes are on the crystal's structure and ground state.", "Without a U, the gap in r²SCAN of a compound with moments on an open d shell can be several times too narrow."], "on_the_method": {"known_error": "None applies, since it gives no value."}}, "run_times": {"this_property": ["The learned potential PET-OMat, first guess at the structure, which DFT may not use (22 atoms): 10 s on 4 vCPUs (AMD EPYC).", "The learned potential PET-OMat, screening and relaxations of candidate slabs, 4 runs: from 2.1 min (at most 96 atoms, 1 face) to 8.9 min (at most 96 atoms, 11 faces) on 16 vCPUs (AMD EPYC), summing to 19 min.", "r²SCAN single point, 24 runs (spin-polarised): from 39 s (22 atoms, 108 k-points) to 12 min (66 atoms, 66 k-points, cell with vacuum) on 16 vCPUs (AMD EPYC), summing to 2.0 h.", "r²SCAN single point, 2 runs (110 atoms, 35 k-points, spin-polarised, cell with vacuum): 10 min each on 32 vCPUs (AMD EPYC).", "r²SCAN relaxation in a fixed cell, 12 runs (spin-polarised, cell with vacuum): from 2.5 min (44 atoms, 28 k-points, 2 steps) to 15 min (110 atoms, 20 k-points, 7 steps) on 16 vCPUs (AMD EPYC), summing to 73 min.", "r²SCAN single point with band energies, 4 runs (spin-polarised): from 15 s (22 atoms, 24 k-points, bands at 1 k-point) to 12 min (66 atoms, 77 k-points, bands at 29 k-points, cell with vacuum) on 16 vCPUs (AMD EPYC), summing to 25 min.", "r²SCAN single point with band energies (110 atoms, 35 k-points, bands at 17 k-points, spin-polarised, cell with vacuum): 13 min on 32 vCPUs (AMD EPYC).", "HSE06 single point with band energies (22 atoms, 24 k-points, bands at 4 k-points, spin-polarised): 76 s on 16 vCPUs (AMD EPYC).", "HSE06 single point, 4 runs (spin-polarised, cell with vacuum): from 5.3 min (44 atoms, 8 k-points) to 14 min (66 atoms, 6 k-points) on 16 vCPUs (AMD EPYC), summing to 31 min.", "r²SCAN single point, with its SCF unconverged (66 atoms, 24 k-points, spin-polarised, cell with vacuum): 40 min on 16 vCPUs (AMD EPYC).", "r²SCAN single point, 2 runs (66 atoms, spin-polarised, cell with vacuum): 55 min (77 k-points) and 2.4 h (24 k-points) on 32 vCPUs (AMD EPYC).", "Together these used 208 vCPU-hours.", "These runs were for 5 cuts of its faces together."]}}